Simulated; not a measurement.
{"formula": "TiOCl", "space_group": "Pmmn", "property": "the thermal expansion, the Grüneisen parameter, and the volume and bulk modulus when warm", "method": {"name": "quasi-harmonic phonons, starting from the crystal as relaxed in r²SCAN+U+rVV10 (U = 1.4 eV on Ti)", "program": "The DFT code; the learned potential PET-OMat", "settings": {"functional": "r2SCAN+U", "axes": false}, "run_in": "r²SCAN+U+rVV10", "in_general": "Phonons at a few wavevectors are calculated with the crystal pulled and pushed, after relaxing it in the chosen functional. Grüneisen's relation gives the expansion, at the volume of 0 K. Further anharmonicity and magnetic disorder are left out. For 50 simple crystals at 300 K, PBEsol and r²SCAN were typically 5–10% off measurement, and one time in ten a quarter off (Adachi, 2009; Corruccini and Gniewek, 1961; others). The DFT code gives the forces and stresses. Our own scripts take the compliance and the phonons by finite differences, and sum over the modes. Learned potentials, on structures that they relaxed, usually guide the choice of wavevectors and swelling.", "caveats": ["Here the full approximation takes each frequency as a straight line in the strain. In our test on seven cubic crystals, a fifth to a third of its rise over the first-order value came from that simplification."]}, "caution": "Some of these results are doubtful; see the notes after them.", "structure": {"origin_choice": 2, "cell": {"a": 3.414, "b": 3.774, "c": 7.973}, "sites": [["Ti", "2a", 0.25, 0.25, 0.1204], ["O", "2b", 0.25, 0.75, 0.0549], ["Cl", "2b", 0.25, 0.75, 0.6654]], "relaxed_in": "r²SCAN+U+rVV10 (U = 1.4 eV on Ti)", "starting_structure": "a measured one from the Crystallography Open Database"}, "values": {"mean_linear_thermal_expansion_at_300_K_by_r²SCAN+U_in_10⁻⁶/K": null, "mean_linear_thermal_expansion_from_300_to_1000_K_by_r²SCAN+U_in_10⁻⁶/K": null, "mean_Grüneisen_parameter_at_300_K_by_r²SCAN+U": null, "thermal_pressure_coefficient_at_300_K_by_r²SCAN+U_in_MPa/K": null, "Reuss_bulk_modulus_at_300_K_by_r²SCAN+U_in_GPa": null, "heat_capacity_at_constant_pressure_at_300_K_by_r²SCAN+U_in_J/(K·mol_of_atoms)": null, "volume_at_300_K_with_vibrations_by_r²SCAN+U_in_Å³_per_atom": null, "mean_linear_thermal_expansion_at_300_K_in_the_full_quasi-harmonic_approximation_by_r²SCAN+U_in_10⁻⁶/K": null, "share_of_the_positive_part_of_the_expansion_at_300_K_that_modes_with_a_negative_Grüneisen_parameter_cancel_by_r²SCAN+U_in_%": null}, "notes_on_the_results": {"notes": ["Thermal expansion, quasi-harmonic to first order, in the DFT code with r²SCAN+U+rVV10. The expansion isn't settled, since no other superlattice bears this one out. The numbers that follow may be far off, and aren't counted as results. The phonons are frozen waves at the 16 distinct wavevectors of a superlattice 13.7 Å across, in supercells of up to 48 atoms, with the crystal pulled and pushed by up to 0.8%. The modes that bend and part the layers lie in a small part of the zone, so our own scripts interpolate the force constants to a dense mesh, leaving out the long-range field of any polar mode. A superlattice 10.2 Å across was passed over, since its interpolated modes dip too low.", "At 300 K the mean linear coefficient is 13.8 × 10⁻⁶/K. The mean coefficient is 8.7 at 100 K, 12.4 at 200 K, 14.5 at 400 K, 14.9 at 500 K, 15.2 at 700 K and 15.4 at 1000 K, and averages 15.0 from 300 to 1000 K. By 1300 K its mean length has changed by over 1.7%, beyond which this first-order theory isn't trusted. At face value, and if the crystal stays solid, it gives 15.4 at 1300 K. The modes and the stiffness are kept as at 0 K, so a real crystal's coefficient usually rises further when hot.", "At 300 K the coefficient is the mean Grüneisen parameter, 0.56, times the heat capacity, 1.99 J/(K cm³), over three times the bulk modulus, 26.6 GPa by Reuss's bound, all at the volume that zero-point motion gives at 0 K. The first two multiply to the thermal pressure coefficient, by which the pressure rises at fixed volume: 1.10 MPa/K. The full quasi-harmonic approximation, which lets the crystal soften as it swells, gives 18.1 × 10⁻⁶/K, which differs by over 15%, and so isn't counted as a result. In our test on alkali halides it was, in PBEsol, 30 to 60% above measurement, and in r²SCAN 10 to 25%, while the first-order value was within 10% in both. Here the full approximation takes each frequency as a straight line in the strain. In our test on seven cubic crystals, a fifth to a third of its rise over the first-order value came from that simplification.", "The lowest third of the modes, at 124 cm⁻¹ on average and with 59% of their kinetic energy on Cl, have a Grüneisen parameter of 0.84, and add 8.2 × 10⁻⁶/K to the mean coefficient. For the middle third (291 cm⁻¹, 37% on Ti) those are 0.46 and 3.9, and for the highest (476 cm⁻¹, 67% on O) 0.26 and 1.7. Each parameter may be off by 0.4 or more. Modes with a negative Grüneisen parameter cancel under 1% of what the rest adds.", "Zero-point motion changes the static crystal's volume by +0.68%, and warming to 300 K by a further +0.87%, which makes 17.39 Å³ per atom. The bulk modulus, 29.7 GPa in the static crystal, changes far more steeply with that than a crystal's usually does. So the 22.5 GPa that it comes to when warm isn't counted as a result, and the coefficients, which are divided by it, are less sure. The heat capacity at 300 K is 20.6 J/(K·mol of atoms) at constant volume, and 20.8 at constant pressure.", "The calculated modes' frequencies follow, in cm⁻¹ at the volume of 0 K, with each one's Grüneisen parameter under an even pressure in brackets. At Γ: 89 (2.81), 94 (−0.55), 142 (0.93), 200 (1.10), 217 (0.29), 258 (0.44), 280 (0.36), 289 (0.70), 324 (0.26), 351 (0.36), 419 (0.15), 423 (0.26), 424 (0.68), 488 (−0.12), 596 (0.38). At q = (0, 0, 1/2): 28 (8.70), 30 (8.19), 41 (9.47), 76 (−0.44), 101 (1.30), 137 (0.21), 191 (0.20), 217 (0.29), 260 (0.59), 281 (0.48), 287 (0.52), 338 (0.59), 350 (0.33), 419 (0.15), 423 (0.20), 424 (0.68), 547 (0.15), 596 (0.38). At q = (0, 1/4, 1/4): 56 (1.36), 81 (0.75), 95 (1.48), 104 (0.69), 135 (0.62), 157 (0.55), 259 (0.38), 268 (0.64), 285 (0.63), 297 (0.30), 302 (0.37), 343 (0.36), 345 (0.32), 400 (0.21), 402 (0.21), 423 (0.19), 691 (0.27), 745 (0.22). At q = (0, 1/2, 0): 2 × 103 (1.21), 2 × 120 (0.53), 2 × 141 (0.32), 2 × 277 (0.64), 2 × 316 (0.38), 2 × 347 (0.33), 2 × 351 (0.23), 2 × 425 (0.28), 2 × 739 (0.25). At q = (0, 1/2, 1/2): 2 × 95 (−0.23), 2 × 120 (0.60), 2 × 146 (1.00), 2 × 277 (0.65), 2 × 316 (0.36), 2 × 347 (0.33), 2 × 351 (0.22), 2 × 424 (0.27), 2 × 739 (0.25). At q = (1/4, 0, 0): 69 (0.39), 81 (1.67), 82 (2.83), 116 (0.80), 116 (−0.08), 185 (0.13), 195 (0.25), 206 (0.27), 283 (0.63), 283 (0.77), 331 (0.37), 331 (0.46), 387 (0.30), 410 (0.13), 440 (0.04), 448 (0.63), 454 (0.09), 571 (0.41). At q = (1/4, 0, 1/2): 72 (0.22), 74 (0.25), 79 (2.92), 110 (−0.24), 117 (0.00), 190 (0.77), 201 (0.79), 206 (0.27), 279 (0.42), 280 (0.53), 326 (0.42), 344 (0.60), 370 (0.11), 412 (0.14), 439 (0.03), 449 (0.63), 453 (0.13), 571 (0.41). At q = (1/4, 1/4, 1/4): 83 (0.24), 90 (1.67), 107 (0.50), 133 (0.34), 168 (0.34), 178 (0.59), 242 (0.54), 269 (0.63), 299 (0.36), 324 (0.38), 329 (0.26), 332 (0.33), 336 (0.47), 360 (0.34), 386 (0.24), 411 (0.11), 670 (0.30), 679 (0.27). At q = (1/4, 1/4, 1/4): 83 (0.24), 90 (1.70), 107 (0.53), 133 (0.33), 168 (0.33), 178 (0.58), 242 (0.54), 269 (0.63), 299 (0.36), 324 (0.39), 330 (0.22), 331 (0.39), 335 (0.45), 360 (0.33), 386 (0.24), 411 (0.12), 670 (0.30), 680 (0.27). At q = (1/4, 1/2, 0): 2 × 101 (0.55), 2 × 151 (0.23), 2 × 167 (0.49), 2 × 271 (0.64), 2 × 323 (0.20), 2 × 330 (0.52), 2 × 351 (0.21), 2 × 415 (0.26), 2 × 718 (0.26). At q = (1/4, 1/2, 1/2): 2 × 101 (0.60), 2 × 151 (0.28), 2 × 167 (0.58), 2 × 270 (0.66), 2 × 324 (0.20), 2 × 329 (0.52), 2 × 351 (0.22), 2 × 415 (0.27), 2 × 718 (0.26). At q = (1/2, 0, 0): 72 (1.93), 73 (1.93), 147 (−0.23), 147 (−0.22), 171 (0.17), 175 (0.18), 2 × 206 (0.83), 2 × 288 (0.54), 2 × 320 (0.45), 374 (0.27), 375 (0.27), 429 (0.03), 433 (0.03), 509 (0.50), 510 (0.50). At q = (1/2, 0, 1/2): 2 × 73 (1.94), 150 (0.20), 150 (0.21), 171 (0.17), 175 (0.18), 200 (0.28), 200 (0.29), 291 (0.76), 292 (0.75), 2 × 320 (0.45), 373 (0.25), 374 (0.25), 430 (0.03), 433 (0.03), 509 (0.50), 510 (0.50). At q = (1/2, 1/4, 1/4): 87 (1.10), 88 (1.10), 162 (0.10), 163 (0.11), 189 (0.46), 189 (0.45), 260 (0.37), 260 (0.38), 2 × 290 (0.67), 315 (0.35), 316 (0.35), 2 × 351 (0.40), 397 (0.10), 401 (0.10), 2 × 649 (0.31). At q = (1/2, 1/2, 0): 2 × 100 (0.76), 2 × 178 (0.38), 2 × 194 (0.28), 2 × 284 (0.63), 2 × 286 (0.36), 2 × 332 (0.27), 2 × 334 (0.40), 2 × 422 (0.22), 2 × 702 (0.27). At q = (1/2, 1/2, 1/2): 2 × 99 (0.62), 2 × 177 (0.39), 2 × 194 (0.27), 2 × 285 (0.68), 2 × 287 (0.38), 2 × 331 (0.25), 2 × 333 (0.39), 2 × 421 (0.21), 2 × 702 (0.27). Here q is in the reciprocal axes of the conventional cell.", "In DFT the crystal is stable at the wavevectors that were calculated, at the volume that it has at rest, and hasn't been tested elsewhere. Left out are defects, melting and other changes of phase, and any anharmonicity beyond the modes' shift with strain. The spins keep their order at 0 K, so what its loss does to the volume, which makes Invar and other magnets shrink, is left out too. In our test in r²SCAN+rVV10 on four simple layered crystals, none of them a halide, the mean coefficient was up to 15% off the measured one, and an axis's up to a third."], "on_the_method": {"caveats": ["The full quasi-harmonic approximation, which lets the crystal soften as it swells and here, as a simplification, takes each frequency as a straight line in the strain, gives 18.1 × 10⁻⁶/K, which differs by over 15%, and so isn't counted as a result. In our test on alkali halides it was, in PBEsol, 30 to 60% above measurement, and in r²SCAN 10 to 25%, while the first-order value was within 10% in both.", "In DFT the crystal is stable at the wavevectors that were calculated, at the volume that it has at rest, and hasn't been tested elsewhere. Left out are defects, melting and other changes of phase, and any anharmonicity beyond the modes' shift with strain. The spins keep their order at 0 K, so what its loss does to the volume, which makes Invar and other magnets shrink, is left out too. In our test in r²SCAN+rVV10 on four simple layered crystals, none of them a halide, the mean coefficient was up to 15% off the measured one, and an axis's up to a third."]}}, "run_times": {"this_calculation": ["The learned potential PET-OMat, relaxation (6 atoms): 11 s on 4 vCPUs (Intel Xeon).", "r²SCAN+U+rVV10 single point, 478 runs (spin-polarised): from 6 s (12 atoms, 96 k-points) to 4.8 min (48 atoms, 36 k-points) on 16 vCPUs, summing to 6.8 h.", "Together these used 110 vCPU-hours."]}}